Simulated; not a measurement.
{"formula": "Y3AlVS7", "space_group": "P6_3", "property": "lattice thermal conductivity", "of": {"temperature_K": 300}, "method": {"name": "the phonons' Boltzmann equation with three-phonon, four-phonon and isotope scattering but none by spins, and wave-like tunnelling between branches, on forces from r²SCAN", "program": "The DFT code, phono3py 4.13 and FourPhonon 1.3, with our own scripts for the force constants", "known_error": "In our test of r²SCAN near 300 K on 44 crystals that are bonded in three dimensions, it lay typically 13% above single crystals' measured values and 50% above polycrystals', and one in ten was off by a factor of 2. None of those was a metal or a magnet, or held hydrogen."}, "notes": ["The crystal is taken as perfectly ordered, and any mixing of its elements on one kind of site, as in a solid solution, would usually lower the conductivity, and greatly if their masses differ widely.", "The conductivity is a mean over directions, for the perfect lattice as it is at 0 K, whether or not that survives to this temperature.", "The force constants were fitted to the forces in 58 randomly displaced supercells, with Born charges found by perturbation theory with PBEsol+U, on the crystal as relaxed in that, with a U of 2.4 eV on V.", "The forces are those of the antiferromagnetic state that was calculated, at 0 K. Heat that the spins carry is left out, and so is their scattering of phonons. That scattering would lower the lattice's part, above all where the spins are disordered. In our test at 300 K, MnF₂, MnO and MnTe, and NiO and Fe₂O₃ with a U, came out at 0.7 to 1.4 times their measured conductivities, but Cr₂O₃ at 3.4 times.", "The strongest bonds set the cubic forces' share, which says little of a loosely held atom.", "The carriers' medians are weighted by the heat that each mode carries, and that of the free path needn't be the product of the other two. These medians follow whichever modes still carry the heat, so more scattering can raise them.", "Branches are counted from the lowest at each wavevector.", "The phonons' mesh has 225 wavevectors, and a listed mode's share of the heat is that of all its equivalent wavevectors together. The modes nearest Γ also stand for the longer waves that the mesh misses, so their shares, and those of the lowest frequencies, depend on the mesh.", "Tunnelling between branches is in the conductivity, and is left out of the shares of the heat and of the medians.", "An element's sites are numbered in the order in which the structure lists them.", "The heat capacity and the diffusivity too are the vibrations' alone.", "Wavevectors q are in the reciprocal axes of the conventional cell.", "The remaining notes are on the crystal's structure and ground state.", "r²SCAN can choose the wrong magnetic order, or give one to a crystal that really has none."], "caution": "The crystal's structure or ground state is in some doubt; see the notes after the results.", "values": {"conductivity_W_per_m_K": 2.2, "conductivity_by_axis_W_per_m_K": {"a": 1.7, "b": 1.7, "c": 3.1}, "isotopically_pure_conductivity_W_per_m_K": 2.2, "conductivity_in_100_nm_grains_W_per_m_K": 1.5, "conductivity_by_axis_within_one_100_nm_grain_W_per_m_K": {"a": 1.2, "b": 1.2, "c": 2.2}, "frequency_below_which_heat_is_carried_in_100_nm_grains_cm-1": {"50%": 52, "90%": 158}, "percent_of_heat_by_the_lowest_three_branches_in_100_nm_grains": 69, "lattice_thermal_diffusivity_mm2_per_s": 1.2, "isochoric_heat_capacity_MJ_per_m3_K": 1.8, "heat_carriers": {"median_free_path_nm": 38, "median_speed_km_per_s": 2.8, "median_lifetime_ps": 9.9, "percent_of_heat_capacity_that_carries_half_the_heat": 0.52}, "frequency_below_which_heat_is_carried_cm-1": {"50%": 45, "90%": 127}, "percent_of_heat_by_frequency_cm-1": {"0 to 40": 36, "40 to 60": 35, "60 to 80": 10, "80 to 100": 5, "100 to 120": 4, "120 to 140": 2, "140 to 160": 2, "160 to 180": 2, "over 180": 5}, "percent_of_heat_by_branch": {"1": 29, "2": 25, "3": 24, "4": 3, "5": 1, "6": 1, "7 to 72": 17}, "modes_that_carry_the_most_heat": [{"branch": 3, "at": "q = (0, 0, 1/9)", "equivalent_wavevectors": 2, "frequency_cm-1": 33, "speed_km_per_s": 5.4, "lifetime_ps": 53, "percent_of_heat": 9.1}, {"branch": 1, "at": "q = (1/5, 0, 1/9)", "equivalent_wavevectors": 12, "frequency_cm-1": 30, "speed_km_per_s": 2.8, "lifetime_ps": 25, "percent_of_heat": 7.2}, {"branch": 3, "at": "q = (1/5, 0, 1/9)", "equivalent_wavevectors": 12, "frequency_cm-1": 54, "speed_km_per_s": 4.5, "lifetime_ps": 8.6, "percent_of_heat": 6.5}, {"branch": 3, "at": "q = (1/5, 0, 0)", "equivalent_wavevectors": 6, "frequency_cm-1": 42, "speed_km_per_s": 4.6, "lifetime_ps": 12, "percent_of_heat": 5.9}, {"branch": 2, "at": "q = (1/5, 0, 0)", "equivalent_wavevectors": 6, "frequency_cm-1": 27, "speed_km_per_s": 3.3, "lifetime_ps": 22, "percent_of_heat": 5.4}, {"branch": 2, "at": "q = (1/5, 0, 1/9)", "equivalent_wavevectors": 12, "frequency_cm-1": 32, "speed_km_per_s": 3.0, "lifetime_ps": 16, "percent_of_heat": 5.3}, {"branch": 1, "at": "q = (1/5, 0, 0)", "equivalent_wavevectors": 6, "frequency_cm-1": 26, "speed_km_per_s": 3.0, "lifetime_ps": 21, "percent_of_heat": 4.4}, {"branch": 1, "at": "q = (1/5, 0, 2/9)", "equivalent_wavevectors": 12, "frequency_cm-1": 43, "speed_km_per_s": 2.9, "lifetime_ps": 14, "percent_of_heat": 3.4}], "heat_capacity_weighted_anharmonic_linewidth_percent_of_frequency": 1.5, "cubic_forces_at_classical_thermal_displacements_percent_of_harmonic": 17, "four_phonon_percent_of_heat_carrying_phonons_scattering": 4, "tunnelling_percent_of_conductivity": 11}, "structure": {"cell": {"a": 9.629, "c": 6.156}, "sites": [["Y", "6c", 0.1535, 0.3789, 0], ["Al", "2b", "1/3", "2/3", 0.4254], ["V", "2a", 0, 0, 0.3406], ["S", "2b", "1/3", "2/3", 0.788], ["S", "6c", 0.0919, 0.5712, 0.2707], ["S", "6c", 0.1029, 0.2365, 0.5932]], "relaxed_in": "r²SCAN", "starting_structure": "a guess, made by putting other elements into another crystal's structure, and relaxing or resizing it with learned potentials"}, "ground_state": {"method": "r²SCAN", "program": "dft", "energy_above_hull_meV_per_atom": 0, "magnetic_order": "antiferromagnetic"}, "notes_on_the_results": {"notes": ["The conductivity would be 4% higher without four-phonon scattering, and unchanged in the relaxation-time approximation.", "Our own correction for the longest sound waves, which phono3py's mesh samples poorly, gives 16% of the conductivity.", "The grains' walls are taken to scatter every phonon. The conductivity in grains includes 0.25 W/(m K) of tunnelling, which was calculated again with the walls' scattering added to the modes' widths. The values by axis within one grain include tunnelling.", "Tunnelling isn't calculated again for the mean values without four-phonon scattering and with one isotope of each element, but is held at 0.24 W/(m K).", "By the fitted force constants, the lowest optical mode at Γ is 64 cm⁻¹, moving the atoms mostly perpendicular to c, with 82% of its kinetic energy on Y and 17% on S; and the lowest mode of the waves that double the cell, at M, is 53 cm⁻¹, moving the atoms mostly perpendicular to c, with 59% of its kinetic energy on Y and 30% on S (16% on S3 and 13% on S2). A mode can be low because its atoms are heavy, so these shares needn't show which atom is held most loosely.", "A separate calculation of its harmonic spectrum, by frozen waves, found no imaginary mode at its own wavevectors.", "The remaining notes are on the crystal's structure and ground state.", "Without a U, the gap in r²SCAN of a compound with moments on an open d shell can be several times too narrow."]}, "run_times": {"this_property": ["Drawing of randomly displaced supercells: 2 s on 4 vCPUs (Intel Xeon).", "r²SCAN single point, 62 runs (spin-polarised): from 15 s (72 atoms, 6 k-points) to 2.5 min (120 atoms, 12 k-points) on 16 vCPUs (AMD EPYC), summing to 38 min.", "PBEsol+U single point (24 atoms, 36 k-points, spin-polarised): 35 s on 4 vCPUs (AMD EPYC).", "PBEsol+U single point (24 atoms, 96 k-points, spin-polarised): 17 s on 16 vCPUs (AMD EPYC).", "PBEsol+U relaxation (24 atoms, 36 k-points, spin-polarised, 7 steps): 23 s on 16 vCPUs (AMD EPYC).", "PBEsol+U single point with band energies, 3 runs (24 atoms, 96 k-points, spin-polarised): from 41 s (bands at 60 k-points) to 67 s (bands at 84 k-points) on 16 vCPUs (AMD EPYC), summing to 2.5 min.", "PBEsol+U DFPT permittivity and Born charges with their ground state (24 atoms, 45 k-points, further k-points of its own for the field's response, spin-polarised): 88 s on 16 vCPUs (AMD EPYC).", "phono3py and FourPhonon, phonon Boltzmann transport with three-phonon scattering and randomly sampled four-phonon processes, after a fit of force constants to given forces (24 atoms, 225 three-phonon q-points): 2.8 min on 16 vCPUs (AMD EPYC).", "Together these used 12 vCPU-hours."]}}